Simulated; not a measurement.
{"material": "amorphous Zn₀.₆Ti₀.₄O₁.₀₂N₀.₂₅ on 4H-SiC", "family": "amorphous insulators on GaN and silicon carbide", "design": {"channel": "4H-SiC", "host": "Zn", "guest": "Ti", "share": 0.4, "nitrogen": 0.2}, "what": "one periodic stack of amorphous Zn₀.₆Ti₀.₄O₁.₀₂N₀.₂₅ and 4H-SiC(0001), with two interfaces", "formula": "Ti20Zn30C120H24N14O61Si120", "method": "Quenched from the melt with the learned potential PET-MAD, and partly relaxed in r²SCAN with the channel's inner planes held. The barriers use this stack's line-up, HSE06 edges for the channel, and dielectric-dependent PBE0 edges for the vibrating glass. The channel is two mirrored halves, whose backs are capped with hydrogen and face each other across a gap.", "check_against_measurements": {"summary": "Barriers for holes were compared with 18 photoemission values from three groups, mostly of simple oxides on GaN. A change of insulator within one group's values was 0.63 eV off, against 1.03 eV for predicting no change, but among the metal oxides alone it was hardly better than predicting no change. Barriers for electrons failed the same check (1.6 eV off, no better than no change), and oxynitrides, the interface's own dipole and the other properties are unchecked.", "properties": {"barrier for holes": {"bar": "missed, with an error in a change of 0.63 eV, where 0.5 was allowed and predicting no change gives 1.03", "least_change_taken_as_resolved": "0.65 eV"}}, "failed": {"barrier for electrons": "an error in a change of 1.63 eV, against a bar of 0.50 and 1.60 for predicting no change"}}, "known_limit": "Against 12 measured cases on GaN and SiC, ten of this method's conduction edges were within about 0.8 eV, as often high as low. MgO's was about 3 eV too low, and that of an oxide of Al and Ti 1.5 eV too high. So a change in the barrier for electrons between insulators was no better than predicting none.", "caveats": ["By our own rule, a cell is partly crystallised if its cations' strongest Bragg peak is over half a perfect crystal's. Glassy ones have 0.15 to 0.4 of it, and some lie between.", "The hybrid's gaps of these glasses can miss those of real films by about 2 eV either way. Silica's is 9.9 eV against a measured 8.9 (Afanas'ev and Stesmans, 2000), and MgO's barriers on GaN are 2.3 eV for holes and 0.1 for electrons, against a measured 1.2 and 2.8 (Supardan and colleagues, 2019)."], "quench_ps": 14.7, "partly_crystallised": false, "strongest_bragg_peak_of_the_cations": 0.166, "barriers_ev": {"electrons": -0.508, "holes": 1.36}, "r2scan_gap_at_one_k_point_ev": 1.742, "largest_force_left_ev_angstrom": 0.447, "structure_from_learned_potential": {"lattice_angstrom": [[9.228, 5.328, 0.0], [-9.228, 5.328, 0.0], [0.0, 0.0, 45.591]], "sites_fractional": [["Si", 0.999, 0.501, 0.6019], ["Si", 0.1661, 0.8329, 0.6008], ["Si", 0.0023, 0.0022, 0.6009], ["Si", 0.1645, 0.337, 0.6004], ["Si", 0.3325, 0.6651, 0.6005], ["Si", 0.3334, 0.1712, 0.6036], ["Si", 0.5024, 0.5018, 0.603], ["Si", 0.667, 0.833, 0.6006], ["Si", 0.4979, 0.9995, 0.6014], ["Si", 0.6714, 0.3334, 0.5998], ["Si", 0.8366, 0.6685, 0.6013], ["Si", 0.8323, 0.1696, 0.6016], ["C", 0.1663, 0.6667, 0.5872], ["C", 0.3324, 0.0025, 0.5884], ["C", 0.1679, 0.1702, 0.5877], ["C", 0.3356, 0.5004, 0.5873], ["C", 0.4995, 0.8334, 0.5877], ["C", 0.5019, 0.3345, 0.5884], ["C", 0.6683, 0.6671, 0.5879], ["C", 0.8339, 0.0024, 0.5879], ["C", 0.6654, 0.1642, 0.587], ["C", 0.8352, 0.502, 0.5869], ["C", 0.0011, 0.8351, 0.5869], ["C", 0.9975, 0.3349, 0.5871], ["Si", 0.1662, 0.6664, 0.5459], ["Si", 0.3331, 0.0009, 0.5465], ["Si", 0.1673, 0.1673, 0.5462], ["Si", 0.334, 0.4999, 0.546], ["Si", 0.4997, 0.8333, 0.546], ["Si", 0.4998, 0.3334, 0.5466], ["Si", 0.6668, 0.6663, 0.5462], ["Si", 0.8336, 0.0007, 0.5462], ["Si", 0.6663, 0.1659, 0.5458], ["Si", 0.8339, 0.5006, 0.5458], ["Si", 0.0001, 0.8336, 0.5458], ["Si", 0.9993, 0.3336, 0.5459], ["C", 0.1667, 0.5, 0.5322], ["C", 0.3333, 0.8333, 0.5322], ["C", 0.1667, 1.0, 0.5322], ["C", 0.3333, 0.3333, 0.5322], ["C", 0.5, 0.6667, 0.5322], ["C", 0.5, 0.1667, 0.5322], ["C", 0.6667, 0.5, 0.5322], ["C", 0.8333, 0.8333, 0.5322], ["C", 0.6667, 1.0, 0.5322], ["C", 0.8333, 0.3333, 0.5322], ["C", 0.0, 0.6667, 0.5322], ["C", 0.0, 0.1667, 0.5322], ["Si", 0.1667, 0.5, 0.4906], ["Si", 0.3333, 0.8333, 0.4906], ["Si", 0.1667, 1.0, 0.4906], ["Si", 0.3333, 0.3333, 0.4906], ["Si", 0.5, 0.6667, 0.4906], ["Si", 0.5, 0.1667, 0.4906], ["Si", 0.6667, 0.5, 0.4906], ["Si", 0.8333, 0.8333, 0.4906], ["Si", 0.6667, 1.0, 0.4906], ["Si", 0.8333, 0.3333, 0.4906], ["Si", 0.0, 0.6667, 0.4906], ["Si", 0.0, 0.1667, 0.4906], ["C", 0.1667, 0.6667, 0.4768], ["C", 0.3333, 0.0, 0.4768], ["C", 0.1667, 0.1667, 0.4768], ["C", 0.3333, 0.5, 0.4768], ["C", 0.5, 0.8333, 0.4768], ["C", 0.5, 0.3333, 0.4768], ["C", 0.6667, 0.6667, 0.4768], ["C", 0.8333, 0.0, 0.4768], ["C", 0.6667, 0.1667, 0.4768], ["C", 0.8333, 0.5, 0.4768], ["C", 0.0, 0.8333, 0.4768], ["C", 0.0, 0.3333, 0.4768], ["Si", 0.1667, 0.6667, 0.4354], ["Si", 0.3333, 0.0, 0.4354], ["Si", 0.1667, 0.1667, 0.4354], ["Si", 0.3333, 0.5, 0.4354], ["Si", 0.5, 0.8333, 0.4354], ["Si", 0.5, 0.3333, 0.4354], ["Si", 0.6667, 0.6667, 0.4354], ["Si", 0.8333, 0.0, 0.4354], ["Si", 0.6667, 0.1667, 0.4354], ["Si", 0.8333, 0.5, 0.4354], ["Si", 0.0, 0.8333, 0.4354], ["Si", 0.0, 0.3333, 0.4354], ["C", 1.0, 0.5, 0.4217], ["C", 0.1667, 0.8333, 0.4217], ["C", 0.0, 0.0, 0.4217], ["C", 0.1667, 0.3333, 0.4217], ["C", 0.3333, 0.6667, 0.4217], ["C", 0.3333, 0.1667, 0.4217], ["C", 0.5, 0.5, 0.4217], ["C", 0.6667, 0.8333, 0.4217], ["C", 0.5, 1.0, 0.4217], ["C", 0.6667, 0.3333, 0.4217], ["C", 0.8333, 0.6667, 0.4217], ["C", 0.8333, 0.1667, 0.4217], ["Si", 1.0, 0.5, 0.3802], ["Si", 0.1667, 0.8333, 0.3802], ["Si", 0.0, 0.0, 0.3802], ["Si", 0.1667, 0.3333, 0.3802], ["Si", 0.3333, 0.6667, 0.3802], ["Si", 0.3333, 0.1667, 0.3802], ["Si", 0.5, 0.5, 0.3802], ["Si", 0.6667, 0.8333, 0.3802], ["Si", 0.5, 1.0, 0.3802], ["Si", 0.6667, 0.3333, 0.3802], ["Si", 0.8333, 0.6667, 0.3802], ["Si", 0.8333, 0.1667, 0.3802], ["C", 0.1667, 0.6667, 0.3663], ["C", 0.3333, 0.0, 0.3663], ["C", 0.1667, 0.1667, 0.3663], ["C", 0.3333, 0.5, 0.3663], ["C", 0.5, 0.8333, 0.3663], ["C", 0.5, 0.3333, 0.3663], ["C", 0.6667, 0.6667, 0.3663], ["C", 0.8333, 0.0, 0.3663], ["C", 0.6667, 0.1667, 0.3663], ["C", 0.8333, 0.5, 0.3663], ["C", 0.0, 0.8333, 0.3663], ["C", 0.0, 0.3333, 0.3663], ["H", 0.1667, 0.6667, 0.3429], ["H", 0.3333, 0.0, 0.3429], ["H", 0.1667, 0.1667, 0.3429], ["H", 0.3333, 0.5, 0.3429], ["H", 0.5, 0.8333, 0.3429], ["H", 0.5, 0.3333, 0.3429], ["H", 0.6667, 0.6667, 0.3429], ["H", 0.8333, 0.0, 0.3429], ["H", 0.6667, 0.1667, 0.3429], ["H", 0.8333, 0.5, 0.3429], ["H", 0.0, 0.8333, 0.3429], ["H", 0.0, 0.3333, 0.3429], ["Si", 0.9974, 0.5025, 0.9973], ["Si", 0.1675, 0.8362, 0.0011], ["Si", 0.0024, 0.0027, 0.9992], ["Si", 0.1664, 0.3364, 0.9997], ["Si", 0.3366, 0.6694, 0.9994], ["Si", 0.3305, 0.1674, 0.9994], ["Si", 0.4984, 0.5031, 0.9997], ["Si", 0.6708, 0.8369, 0.0001], ["Si", 0.5011, 0.0019, 0.0002], ["Si", 0.6639, 0.3345, 0.9998], ["Si", 0.832, 0.6694, 0.0016], ["Si", 0.8332, 0.1694, 0.0001], ["C", 0.1665, 0.6674, 0.0125], ["C", 0.3337, 0.0023, 0.0136], ["C", 0.1664, 0.1691, 0.0136], ["C", 0.3328, 0.5021, 0.0139], ["C", 0.5024, 0.8355, 0.0135], ["C", 0.4975, 0.3345, 0.0132], ["C", 0.6659, 0.6682, 0.0141], ["C", 0.8358, 0.0031, 0.0135], ["C", 0.6664, 0.169, 0.0138], ["C", 0.8327, 0.5015, 0.0131], ["C", 0.0003, 0.8356, 0.0143], ["C", 0.9997, 0.3381, 0.0132], ["Si", 0.1662, 0.666, 0.0547], ["Si", 0.3334, 0.0006, 0.0552], ["Si", 0.1666, 0.1672, 0.055], ["Si", 0.3331, 0.5002, 0.0551], ["Si", 0.5005, 0.8335, 0.055], ["Si", 0.4992, 0.3334, 0.0549], ["Si", 0.6663, 0.6668, 0.0554], ["Si", 0.834, 0.0007, 0.055], ["Si", 0.6667, 0.1671, 0.0552], ["Si", 0.8336, 0.5, 0.055], ["Si", 0.0001, 0.834, 0.0555], ["Si", 0.0001, 0.3348, 0.0547], ["C", 0.1667, 0.5, 0.0689], ["C", 0.3333, 0.8333, 0.0689], ["C", 0.1667, 1.0, 0.0689], ["C", 0.3333, 0.3333, 0.0689], ["C", 0.5, 0.6667, 0.0689], ["C", 0.5, 0.1667, 0.0689], ["C", 0.6667, 0.5, 0.0689], ["C", 0.8333, 0.8333, 0.0689], ["C", 0.6667, 1.0, 0.0689], ["C", 0.8333, 0.3333, 0.0689], ["C", 0.0, 0.6667, 0.0689], ["C", 0.0, 0.1667, 0.0689], ["Si", 0.1667, 0.5, 0.1105], ["Si", 0.3333, 0.8333, 0.1105], ["Si", 0.1667, 1.0, 0.1105], ["Si", 0.3333, 0.3333, 0.1105], ["Si", 0.5, 0.6667, 0.1105], ["Si", 0.5, 0.1667, 0.1105], ["Si", 0.6667, 0.5, 0.1105], ["Si", 0.8333, 0.8333, 0.1105], ["Si", 0.6667, 1.0, 0.1105], ["Si", 0.8333, 0.3333, 0.1105], ["Si", 0.0, 0.6667, 0.1105], ["Si", 0.0, 0.1667, 0.1105], ["C", 0.1667, 0.6667, 0.1243], ["C", 0.3333, 0.0, 0.1243], ["C", 0.1667, 0.1667, 0.1243], ["C", 0.3333, 0.5, 0.1243], ["C", 0.5, 0.8333, 0.1243], ["C", 0.5, 0.3333, 0.1243], ["C", 0.6667, 0.6667, 0.1243], ["C", 0.8333, 0.0, 0.1243], ["C", 0.6667, 0.1667, 0.1243], ["C", 0.8333, 0.5, 0.1243], ["C", 0.0, 0.8333, 0.1243], ["C", 0.0, 0.3333, 0.1243], ["Si", 0.1667, 0.6667, 0.1657], ["Si", 0.3333, 0.0, 0.1657], ["Si", 0.1667, 0.1667, 0.1657], ["Si", 0.3333, 0.5, 0.1657], ["Si", 0.5, 0.8333, 0.1657], ["Si", 0.5, 0.3333, 0.1657], ["Si", 0.6667, 0.6667, 0.1657], ["Si", 0.8333, 0.0, 0.1657], ["Si", 0.6667, 0.1667, 0.1657], ["Si", 0.8333, 0.5, 0.1657], ["Si", 0.0, 0.8333, 0.1657], ["Si", 0.0, 0.3333, 0.1657], ["C", 1.0, 0.5, 0.1794], ["C", 0.1667, 0.8333, 0.1794], ["C", 0.0, 0.0, 0.1794], ["C", 0.1667, 0.3333, 0.1794], ["C", 0.3333, 0.6667, 0.1794], ["C", 0.3333, 0.1667, 0.1794], ["C", 0.5, 0.5, 0.1794], ["C", 0.6667, 0.8333, 0.1794], ["C", 0.5, 1.0, 0.1794], ["C", 0.6667, 0.3333, 0.1794], ["C", 0.8333, 0.6667, 0.1794], ["C", 0.8333, 0.1667, 0.1794], ["Si", 1.0, 0.5, 0.2209], ["Si", 0.1667, 0.8333, 0.2209], ["Si", 0.0, 0.0, 0.2209], ["Si", 0.1667, 0.3333, 0.2209], ["Si", 0.3333, 0.6667, 0.2209], ["Si", 0.3333, 0.1667, 0.2209], ["Si", 0.5, 0.5, 0.2209], ["Si", 0.6667, 0.8333, 0.2209], ["Si", 0.5, 1.0, 0.2209], ["Si", 0.6667, 0.3333, 0.2209], ["Si", 0.8333, 0.6667, 0.2209], ["Si", 0.8333, 0.1667, 0.2209], ["C", 0.1667, 0.6667, 0.2347], ["C", 0.3333, 0.0, 0.2347], ["C", 0.1667, 0.1667, 0.2347], ["C", 0.3333, 0.5, 0.2347], ["C", 0.5, 0.8333, 0.2347], ["C", 0.5, 0.3333, 0.2347], ["C", 0.6667, 0.6667, 0.2347], ["C", 0.8333, 0.0, 0.2347], ["C", 0.6667, 0.1667, 0.2347], ["C", 0.8333, 0.5, 0.2347], ["C", 0.0, 0.8333, 0.2347], ["C", 0.0, 0.3333, 0.2347], ["H", 0.1667, 0.6667, 0.2582], ["H", 0.3333, 0.0, 0.2582], ["H", 0.1667, 0.1667, 0.2582], ["H", 0.3333, 0.5, 0.2582], ["H", 0.5, 0.8333, 0.2582], ["H", 0.5, 0.3333, 0.2582], ["H", 0.6667, 0.6667, 0.2582], ["H", 0.8333, 0.0, 0.2582], ["H", 0.6667, 0.1667, 0.2582], ["H", 0.8333, 0.5, 0.2582], ["H", 0.0, 0.8333, 0.2582], ["H", 0.0, 0.3333, 0.2582], ["O", 0.3389, 0.9591, 0.7952], ["N", 0.0113, 0.0028, 0.9614], ["O", 0.9047, 0.8201, 0.7399], ["N", 0.001, 0.5071, 0.6403], ["Zn", 0.2841, 0.8901, 0.835], ["O", 0.1506, 0.9472, 0.851], ["Zn", 0.8554, 0.0244, 0.6559], ["Ti", 0.9388, 0.6662, 0.7273], ["O", 0.9081, 0.0843, 0.8025], ["O", 0.4896, 0.8369, 0.9111], ["O", 0.5719, 0.9397, 0.8112], ["O", 0.8278, 0.1735, 0.638], ["O", 0.8461, 0.9887, 0.9114], ["O", 0.6718, 0.7622, 0.7969], ["Zn", 0.3631, 0.2233, 0.8153], ["O", 0.779, 0.1307, 0.8493], ["Zn", 0.247, 0.2807, 0.6614], ["Zn", 0.8607, 0.4928, 0.827], ["N", 0.3322, 0.1784, 0.6417], ["O", 0.9308, 0.0989, 0.735], ["O", 0.0037, 0.8253, 0.7972], ["O", 0.167, 0.1309, 0.8046], ["O", 0.6677, 0.1618, 0.9131], ["Ti", 0.2083, 0.5395, 0.8311], ["Zn", 0.7049, 0.7281, 0.872], ["O", 0.4951, 0.1719, 0.7542], ["O", 0.6734, 0.6967, 0.9134], ["Zn", 0.6416, 0.2008, 0.8424], ["Ti", 0.6206, 0.7533, 0.6749], ["Zn", 0.2621, 0.6891, 0.7231], ["Zn", 0.7237, 0.0083, 0.7215], ["O", 0.672, 0.0985, 0.6872], ["O", 0.8816, 0.5624, 0.692], ["Zn", 0.5239, 0.337, 0.6555], ["O", 0.5988, 0.6028, 0.6966], ["O", 0.8415, 0.6831, 0.9649], ["Zn", 0.1692, 0.8914, 0.768], ["N", 0.4591, 0.2053, 0.849], ["O", 0.6697, 0.8332, 0.6365], ["Ti", 0.3665, 0.1477, 0.726], ["Zn", 0.3455, 0.6961, 0.8879], ["O", 0.8338, 0.1729, 0.9645], ["N", 0.7794, 0.5317, 0.7492], ["O", 0.9901, 0.2842, 0.9084], ["O", 0.3427, 0.6677, 0.9636], ["O", 0.0394, 0.8507, 0.6891], ["O", 0.1703, 0.6592, 0.6848], ["O", 0.3651, 0.5859, 0.8063], ["Ti", 0.1621, 0.3303, 0.8918], ["O", 0.3892, 0.6337, 0.7444], ["O", 0.6819, 0.8324, 0.9642], ["O", 0.7289, 0.543, 0.8087], ["N", 0.997, 0.8248, 0.9164], ["Zn", 0.4081, 0.5115, 0.7142], ["O", 0.1608, 0.3376, 0.9639], ["Ti", 0.498, 0.0021, 0.9253], ["Zn", 0.0535, 0.5698, 0.7767], ["Zn", 0.6549, 0.4673, 0.7138], ["Zn", 0.5062, 0.6746, 0.9398], ["N", 0.1671, 0.1478, 0.903], ["O", 0.5088, 0.5026, 0.6389], ["Zn", 0.993, 0.1652, 0.9444], ["Zn", 0.5183, 0.7761, 0.7744], ["O", 0.157, 0.8251, 0.6369], ["O", 0.1853, 0.0533, 0.7435], ["O", 0.1477, 0.3409, 0.7507], ["Ti", 0.7532, 0.9658, 0.8239], ["Zn", 0.8078, 0.3168, 0.9422], ["Zn", 0.9987, 0.9606, 0.8844], ["N", 0.789, 0.9066, 0.6918], ["O", 0.6877, 0.3291, 0.6354], ["N", 0.1517, 0.3686, 0.852], ["N", 0.1165, 0.7049, 0.7471], ["O", 0.5031, 0.3438, 0.9042], ["O", 0.658, 0.3349, 0.964], ["O", 0.4989, 0.5077, 0.9639], ["O", 0.2335, 0.4327, 0.6906], ["O", 0.4903, 0.9931, 0.6374], ["O", 0.4989, 0.9998, 0.9647], ["Ti", 0.1744, 0.5272, 0.6601], ["O", 0.159, 0.8394, 0.9644], ["Ti", 0.5664, 0.5694, 0.8142], ["Zn", 0.4972, 0.3447, 0.945], ["N", 0.8532, 0.898, 0.8498], ["Ti", 0.8226, 0.8418, 0.9349], ["Ti", 0.0324, 0.9602, 0.824], ["O", 0.1551, 0.353, 0.636], ["Zn", 0.3311, 0.1385, 0.8834], ["N", 0.9909, 0.5125, 0.9575], ["Ti", 0.9688, 0.9542, 0.7098], ["Ti", 0.0638, 0.276, 0.7134], ["Zn", 0.1792, 0.9959, 0.6586], ["Ti", 0.5349, 0.0514, 0.7822], ["O", 0.6628, 0.229, 0.7989], ["O", 0.5846, 0.962, 0.7527], ["O", 0.3684, 0.0208, 0.6969], ["O", 0.2659, 0.7134, 0.8521], ["Zn", 0.6412, 0.3753, 0.7748], ["O", 0.4832, 0.8018, 0.6882], ["O", 0.3332, 0.0057, 0.9141], ["Zn", 0.1685, 0.5077, 0.9449], ["N", 0.0215, 0.4759, 0.8121], ["Zn", 0.9714, 0.2699, 0.8276], ["Zn", 0.803, 0.1251, 0.8919], ["Zn", 0.8139, 0.7045, 0.7772], ["Ti", 0.9987, 0.699, 0.9447], ["Ti", 0.7824, 0.2968, 0.67], ["O", 0.856, 0.6692, 0.6371], ["O", 0.0068, 0.0057, 0.6367], ["Ti", 0.5774, 0.392, 0.8687], ["O", 0.6411, 0.3183, 0.6878], ["N", 0.5565, 0.5517, 0.8537], ["Zn", 0.0693, 0.139, 0.7686], ["O", 0.3244, 0.1631, 0.963], ["O", 0.1014, 0.1474, 0.692], ["O", 0.4547, 0.399, 0.7898], ["O", 0.3224, 0.6531, 0.6364], ["O", 0.9411, 0.3217, 0.6945], ["Ti", 0.4864, 0.9707, 0.6766], ["Zn", 0.3201, 0.4586, 0.7717], ["Ti", 0.1676, 0.0238, 0.9349], ["O", 0.7573, 0.4103, 0.8622], ["O", 0.4195, 0.3323, 0.7172], ["O", 0.2783, 0.5155, 0.9084], ["Ti", 0.9971, 0.6688, 0.661]]}, "structure_after_r2scan": {"lattice_angstrom": [[9.228, 5.328, 0.0], [-9.228, 5.328, 0.0], [0.0, 0.0, 45.591]], "sites_fractional": [["Si", 0.0032, 0.5036, 0.6014], ["Si", 0.1675, 0.8338, 0.5999], ["Si", 0.0035, 0.0054, 0.6009], ["Si", 0.1689, 0.3397, 0.6008], ["Si", 0.335, 0.6679, 0.5995], ["Si", 0.3354, 0.1705, 0.6032], ["Si", 0.5069, 0.5055, 0.6026], ["Si", 0.6676, 0.832, 0.5999], ["Si", 0.4984, 0.9978, 0.601], ["Si", 0.6734, 0.3327, 0.6013], ["Si", 0.8383, 0.6693, 0.6011], ["Si", 0.8317, 0.1661, 0.6019], ["C", 0.1686, 0.6682, 0.5864], ["C", 0.3344, 0.0028, 0.588], ["C", 0.1704, 0.172, 0.5877], ["C", 0.3381, 0.5022, 0.5874], ["C", 0.5017, 0.8342, 0.587], ["C", 0.5045, 0.3358, 0.5891], ["C", 0.6709, 0.6679, 0.5872], ["C", 0.8341, 0.0014, 0.5876], ["C", 0.6662, 0.1644, 0.5874], ["C", 0.8362, 0.5016, 0.5875], ["C", 0.0021, 0.837, 0.5872], ["C", 0.999, 0.3339, 0.588], ["Si", 0.1665, 0.6666, 0.5455], ["Si", 0.3335, 0.0009, 0.5462], ["Si", 0.1677, 0.1678, 0.5462], ["Si", 0.3344, 0.5, 0.546], ["Si", 0.5001, 0.8335, 0.5456], ["Si", 0.5006, 0.3337, 0.5467], ["Si", 0.6674, 0.6664, 0.5459], ["Si", 0.8335, 0.0005, 0.546], ["Si", 0.6664, 0.1659, 0.546], ["Si", 0.8339, 0.5003, 0.546], ["Si", 0.0, 0.8339, 0.5459], ["Si", 0.9994, 0.3332, 0.5462], ["C", 0.1667, 0.5, 0.5322], ["C", 0.3333, 0.8333, 0.5322], ["C", 0.1667, 1.0, 0.5322], ["C", 0.3333, 0.3333, 0.5322], ["C", 0.5, 0.6667, 0.5322], ["C", 0.5, 0.1667, 0.5322], ["C", 0.6667, 0.5, 0.5322], ["C", 0.8333, 0.8333, 0.5322], ["C", 0.6667, 1.0, 0.5322], ["C", 0.8333, 0.3333, 0.5322], ["C", 0.0, 0.6667, 0.5322], ["C", 0.0, 0.1667, 0.5322], ["Si", 0.1667, 0.5, 0.4906], ["Si", 0.3333, 0.8333, 0.4906], ["Si", 0.1667, 1.0, 0.4906], ["Si", 0.3333, 0.3333, 0.4906], ["Si", 0.5, 0.6667, 0.4906], ["Si", 0.5, 0.1667, 0.4906], ["Si", 0.6667, 0.5, 0.4906], ["Si", 0.8333, 0.8333, 0.4906], ["Si", 0.6667, 1.0, 0.4906], ["Si", 0.8333, 0.3333, 0.4906], ["Si", 0.0, 0.6667, 0.4906], ["Si", 0.0, 0.1667, 0.4906], ["C", 0.1667, 0.6667, 0.4768], ["C", 0.3333, 0.0, 0.4768], ["C", 0.1667, 0.1667, 0.4768], ["C", 0.3333, 0.5, 0.4768], ["C", 0.5, 0.8333, 0.4768], ["C", 0.5, 0.3333, 0.4768], ["C", 0.6667, 0.6667, 0.4768], ["C", 0.8333, 0.0, 0.4768], ["C", 0.6667, 0.1667, 0.4768], ["C", 0.8333, 0.5, 0.4768], ["C", 0.0, 0.8333, 0.4768], ["C", 0.0, 0.3333, 0.4768], ["Si", 0.1667, 0.6667, 0.4354], ["Si", 0.3333, 0.0, 0.4354], ["Si", 0.1667, 0.1667, 0.4354], ["Si", 0.3333, 0.5, 0.4354], ["Si", 0.5, 0.8333, 0.4354], ["Si", 0.5, 0.3333, 0.4354], ["Si", 0.6667, 0.6667, 0.4354], ["Si", 0.8333, 0.0, 0.4354], ["Si", 0.6667, 0.1667, 0.4354], ["Si", 0.8333, 0.5, 0.4354], ["Si", 0.0, 0.8333, 0.4354], ["Si", 0.0, 0.3333, 0.4354], ["C", 1.0, 0.5, 0.4217], ["C", 0.1667, 0.8333, 0.4217], ["C", 0.0, 0.0, 0.4217], ["C", 0.1667, 0.3333, 0.4217], ["C", 0.3333, 0.6667, 0.4217], ["C", 0.3333, 0.1667, 0.4217], ["C", 0.5, 0.5, 0.4217], ["C", 0.6667, 0.8333, 0.4217], ["C", 0.5, 1.0, 0.4217], ["C", 0.6667, 0.3333, 0.4217], ["C", 0.8333, 0.6667, 0.4217], ["C", 0.8333, 0.1667, 0.4217], ["Si", 1.0, 0.5, 0.3802], ["Si", 0.1667, 0.8333, 0.3802], ["Si", 0.0, 0.0, 0.3802], ["Si", 0.1667, 0.3333, 0.3802], ["Si", 0.3333, 0.6667, 0.3802], ["Si", 0.3333, 0.1667, 0.3802], ["Si", 0.5, 0.5, 0.3802], ["Si", 0.6667, 0.8333, 0.3802], ["Si", 0.5, 1.0, 0.3802], ["Si", 0.6667, 0.3333, 0.3802], ["Si", 0.8333, 0.6667, 0.3802], ["Si", 0.8333, 0.1667, 0.3802], ["C", 0.1667, 0.6667, 0.3663], ["C", 0.3333, 0.0, 0.3663], ["C", 0.1667, 0.1667, 0.3663], ["C", 0.3333, 0.5, 0.3663], ["C", 0.5, 0.8333, 0.3663], ["C", 0.5, 0.3333, 0.3663], ["C", 0.6667, 0.6667, 0.3663], ["C", 0.8333, 0.0, 0.3663], ["C", 0.6667, 0.1667, 0.3663], ["C", 0.8333, 0.5, 0.3663], ["C", 0.0, 0.8333, 0.3663], ["C", 0.0, 0.3333, 0.3663], ["H", 0.1667, 0.6667, 0.3429], ["H", 0.3333, 0.0, 0.3429], ["H", 0.1667, 0.1667, 0.3429], ["H", 0.3333, 0.5, 0.3429], ["H", 0.5, 0.8333, 0.3429], ["H", 0.5, 0.3333, 0.3429], ["H", 0.6667, 0.6667, 0.3429], ["H", 0.8333, 0.0, 0.3429], ["H", 0.6667, 0.1667, 0.3429], ["H", 0.8333, 0.5, 0.3429], ["H", 0.0, 0.8333, 0.3429], ["H", 0.0, 0.3333, 0.3429], ["Si", 0.9961, 0.4993, 0.9975], ["Si", 0.1659, 0.8336, 0.0014], ["Si", 0.0007, 0.9996, 0.9996], ["Si", 0.1653, 0.3333, 0.9999], ["Si", 0.3348, 0.6668, 0.9994], ["Si", 0.3287, 0.1644, 0.9996], ["Si", 0.4969, 0.5001, 0.9999], ["Si", 0.6688, 0.8337, 0.0002], ["Si", 0.4996, 0.9992, 0.0006], ["Si", 0.6621, 0.3321, 1.0], ["Si", 0.8307, 0.6668, 0.0019], ["Si", 0.8313, 0.1663, 0.0003], ["C", 0.1654, 0.6654, 0.0125], ["C", 0.3323, 0.9999, 0.0137], ["C", 0.1653, 0.1666, 0.0137], ["C", 0.3317, 0.4999, 0.0139], ["C", 0.5009, 0.833, 0.0134], ["C", 0.496, 0.3319, 0.0133], ["C", 0.6646, 0.6657, 0.0142], ["C", 0.834, 0.0004, 0.0136], ["C", 0.6651, 0.1669, 0.0138], ["C", 0.8313, 0.4991, 0.0132], ["C", 0.9991, 0.833, 0.0145], ["C", 0.9984, 0.3349, 0.0133], ["Si", 0.166, 0.6656, 0.0547], ["Si", 0.3331, 0.0001, 0.0553], ["Si", 0.1664, 0.1667, 0.0551], ["Si", 0.3329, 0.4998, 0.0551], ["Si", 0.5003, 0.833, 0.055], ["Si", 0.4988, 0.3328, 0.0549], ["Si", 0.666, 0.6663, 0.0554], ["Si", 0.8337, 0.0001, 0.055], ["Si", 0.6665, 0.1667, 0.0552], ["Si", 0.8334, 0.4995, 0.055], ["Si", 0.9999, 0.8336, 0.0556], ["Si", 0.9998, 0.3343, 0.0548], ["C", 0.1667, 0.5, 0.0689], ["C", 0.3333, 0.8333, 0.0689], ["C", 0.1667, 1.0, 0.0689], ["C", 0.3333, 0.3333, 0.0689], ["C", 0.5, 0.6667, 0.0689], ["C", 0.5, 0.1667, 0.0689], ["C", 0.6667, 0.5, 0.0689], ["C", 0.8333, 0.8333, 0.0689], ["C", 0.6667, 1.0, 0.0689], ["C", 0.8333, 0.3333, 0.0689], ["C", 0.0, 0.6667, 0.0689], ["C", 0.0, 0.1667, 0.0689], ["Si", 0.1667, 0.5, 0.1105], ["Si", 0.3333, 0.8333, 0.1105], ["Si", 0.1667, 1.0, 0.1105], ["Si", 0.3333, 0.3333, 0.1105], ["Si", 0.5, 0.6667, 0.1105], ["Si", 0.5, 0.1667, 0.1105], ["Si", 0.6667, 0.5, 0.1105], ["Si", 0.8333, 0.8333, 0.1105], ["Si", 0.6667, 1.0, 0.1105], ["Si", 0.8333, 0.3333, 0.1105], ["Si", 0.0, 0.6667, 0.1105], ["Si", 0.0, 0.1667, 0.1105], ["C", 0.1667, 0.6667, 0.1243], ["C", 0.3333, 0.0, 0.1243], ["C", 0.1667, 0.1667, 0.1243], ["C", 0.3333, 0.5, 0.1243], ["C", 0.5, 0.8333, 0.1243], ["C", 0.5, 0.3333, 0.1243], ["C", 0.6667, 0.6667, 0.1243], ["C", 0.8333, 0.0, 0.1243], ["C", 0.6667, 0.1667, 0.1243], ["C", 0.8333, 0.5, 0.1243], ["C", 0.0, 0.8333, 0.1243], ["C", 0.0, 0.3333, 0.1243], ["Si", 0.1667, 0.6667, 0.1657], ["Si", 0.3333, 0.0, 0.1657], ["Si", 0.1667, 0.1667, 0.1657], ["Si", 0.3333, 0.5, 0.1657], ["Si", 0.5, 0.8333, 0.1657], ["Si", 0.5, 0.3333, 0.1657], ["Si", 0.6667, 0.6667, 0.1657], ["Si", 0.8333, 0.0, 0.1657], ["Si", 0.6667, 0.1667, 0.1657], ["Si", 0.8333, 0.5, 0.1657], ["Si", 0.0, 0.8333, 0.1657], ["Si", 0.0, 0.3333, 0.1657], ["C", 1.0, 0.5, 0.1794], ["C", 0.1667, 0.8333, 0.1794], ["C", 0.0, 0.0, 0.1794], ["C", 0.1667, 0.3333, 0.1794], ["C", 0.3333, 0.6667, 0.1794], ["C", 0.3333, 0.1667, 0.1794], ["C", 0.5, 0.5, 0.1794], ["C", 0.6667, 0.8333, 0.1794], ["C", 0.5, 1.0, 0.1794], ["C", 0.6667, 0.3333, 0.1794], ["C", 0.8333, 0.6667, 0.1794], ["C", 0.8333, 0.1667, 0.1794], ["Si", 1.0, 0.5, 0.2209], ["Si", 0.1667, 0.8333, 0.2209], ["Si", 0.0, 0.0, 0.2209], ["Si", 0.1667, 0.3333, 0.2209], ["Si", 0.3333, 0.6667, 0.2209], ["Si", 0.3333, 0.1667, 0.2209], ["Si", 0.5, 0.5, 0.2209], ["Si", 0.6667, 0.8333, 0.2209], ["Si", 0.5, 1.0, 0.2209], ["Si", 0.6667, 0.3333, 0.2209], ["Si", 0.8333, 0.6667, 0.2209], ["Si", 0.8333, 0.1667, 0.2209], ["C", 0.1667, 0.6667, 0.2347], ["C", 0.3333, 0.0, 0.2347], ["C", 0.1667, 0.1667, 0.2347], ["C", 0.3333, 0.5, 0.2347], ["C", 0.5, 0.8333, 0.2347], ["C", 0.5, 0.3333, 0.2347], ["C", 0.6667, 0.6667, 0.2347], ["C", 0.8333, 0.0, 0.2347], ["C", 0.6667, 0.1667, 0.2347], ["C", 0.8333, 0.5, 0.2347], ["C", 0.0, 0.8333, 0.2347], ["C", 0.0, 0.3333, 0.2347], ["H", 0.1667, 0.6667, 0.2582], ["H", 0.3333, 0.0, 0.2582], ["H", 0.1667, 0.1667, 0.2582], ["H", 0.3333, 0.5, 0.2582], ["H", 0.5, 0.8333, 0.2582], ["H", 0.5, 0.3333, 0.2582], ["H", 0.6667, 0.6667, 0.2582], ["H", 0.8333, 0.0, 0.2582], ["H", 0.6667, 0.1667, 0.2582], ["H", 0.8333, 0.5, 0.2582], ["H", 0.0, 0.8333, 0.2582], ["H", 0.0, 0.3333, 0.2582], ["O", 0.3236, 0.9025, 0.7932], ["N", 0.0093, 0.9975, 0.9616], ["O", 0.902, 0.7762, 0.7379], ["N", 0.0196, 0.5201, 0.6395], ["Zn", 0.2681, 0.8385, 0.8325], ["O", 0.1446, 0.9024, 0.8492], ["Zn", 0.8361, 0.9938, 0.6562], ["Ti", 0.9163, 0.6105, 0.7295], ["O", 0.8811, 0.0833, 0.8032], ["O", 0.4898, 0.8321, 0.9111], ["O", 0.5648, 0.9021, 0.8132], ["O", 0.8181, 0.157, 0.6385], ["O", 0.8404, 0.9765, 0.9117], ["O", 0.6536, 0.7092, 0.7923], ["Zn", 0.3314, 0.1872, 0.8161], ["O", 0.7655, 0.1166, 0.8529], ["Zn", 0.183, 0.2083, 0.6566], ["Zn", 0.8576, 0.4789, 0.8279], ["N", 0.3358, 0.1772, 0.6416], ["O", 0.9162, 0.0596, 0.7358], ["O", 0.9845, 0.7695, 0.7971], ["O", 0.1336, 0.0807, 0.8036], ["O", 0.6597, 0.1572, 0.914], ["Ti", 0.2055, 0.508, 0.8319], ["Zn", 0.6968, 0.7107, 0.8713], ["O", 0.4824, 0.1228, 0.754], ["O", 0.6676, 0.6859, 0.9132], ["Zn", 0.6258, 0.1865, 0.8433], ["Ti", 0.6164, 0.7022, 0.671], ["Zn", 0.2317, 0.6199, 0.7219], ["Zn", 0.708, 0.9551, 0.7198], ["O", 0.6369, 0.0339, 0.6863], ["O", 0.8872, 0.5585, 0.6914], ["Zn", 0.5227, 0.3377, 0.656], ["O", 0.5802, 0.5487, 0.6947], ["O", 0.8408, 0.6797, 0.9651], ["Zn", 0.1507, 0.8369, 0.766], ["N", 0.4449, 0.194, 0.8492], ["O", 0.6658, 0.8245, 0.6359], ["Ti", 0.3581, 0.106, 0.7255], ["Zn", 0.351, 0.6813, 0.8888], ["O", 0.8308, 0.1677, 0.9646], ["N", 0.7535, 0.4778, 0.7503], ["O", 0.9889, 0.2743, 0.9092], ["O", 0.3389, 0.6634, 0.9635], ["O", 0.0527, 0.8581, 0.6846], ["O", 0.1962, 0.6823, 0.6828], ["O", 0.347, 0.5384, 0.8054], ["Ti", 0.1613, 0.3143, 0.8934], ["O", 0.3787, 0.5841, 0.7427], ["O", 0.6788, 0.8262, 0.9642], ["O", 0.702, 0.493, 0.8095], ["N", 0.9899, 0.8125, 0.9163], ["Zn", 0.3837, 0.4649, 0.7094], ["O", 0.1595, 0.332, 0.9641], ["Ti", 0.4931, 0.994, 0.9258], ["Zn", 0.0464, 0.5087, 0.7764], ["Zn", 0.6233, 0.4166, 0.7171], ["Zn", 0.5012, 0.6655, 0.9404], ["N", 0.1597, 0.1298, 0.9029], ["O", 0.5258, 0.5183, 0.6388], ["Zn", 0.99, 0.1585, 0.9452], ["Zn", 0.5177, 0.7295, 0.7682], ["O", 0.1613, 0.8247, 0.6358], ["O", 0.1802, 0.0024, 0.7412], ["O", 0.106, 0.3166, 0.7549], ["Ti", 0.746, 0.9646, 0.8278], ["Zn", 0.8057, 0.3138, 0.9431], ["Zn", 0.9864, 0.9511, 0.8851], ["N", 0.7833, 0.8621, 0.6908], ["O", 0.6854, 0.3229, 0.6371], ["N", 0.1486, 0.3376, 0.8532], ["N", 0.0973, 0.6444, 0.7469], ["O", 0.4886, 0.3352, 0.9043], ["O", 0.6554, 0.3321, 0.9641], ["O", 0.4971, 0.5022, 0.9641], ["O", 0.1928, 0.4306, 0.6969], ["O", 0.4841, 0.9819, 0.6373], ["O", 0.4961, 0.9951, 0.965], ["Ti", 0.1811, 0.5346, 0.6589], ["O", 0.1545, 0.8351, 0.9645], ["Ti", 0.5456, 0.5313, 0.8129], ["Zn", 0.4932, 0.3381, 0.9451], ["N", 0.8505, 0.8779, 0.8492], ["Ti", 0.8139, 0.8275, 0.9353], ["Ti", 0.0188, 0.9075, 0.8242], ["O", 0.1694, 0.3603, 0.6371], ["Zn", 0.3222, 0.121, 0.8834], ["N", 0.9889, 0.5071, 0.9577], ["Ti", 0.9659, 0.9252, 0.7097], ["Ti", 0.0349, 0.2512, 0.7155], ["Zn", 0.2342, 0.9912, 0.6616], ["Ti", 0.5206, 0.0036, 0.7822], ["O", 0.6384, 0.1803, 0.8003], ["O", 0.5779, 0.9197, 0.7527], ["O", 0.3628, 0.984, 0.6941], ["O", 0.27, 0.6826, 0.8525], ["Zn", 0.6175, 0.3262, 0.777], ["O", 0.482, 0.7464, 0.6858], ["O", 0.329, 0.9963, 0.9148], ["Zn", 0.1651, 0.5005, 0.9451], ["N", 0.0157, 0.4521, 0.8155], ["Zn", 0.9597, 0.2538, 0.8315], ["Zn", 0.7961, 0.1163, 0.8953], ["Zn", 0.7948, 0.6558, 0.7765], ["Ti", 0.9962, 0.6923, 0.9448], ["Ti", 0.7383, 0.2289, 0.6717], ["O", 0.8562, 0.6709, 0.6372], ["O", 0.0095, 0.0242, 0.6365], ["Ti", 0.5675, 0.3784, 0.869], ["O", 0.6162, 0.277, 0.6892], ["N", 0.5465, 0.5364, 0.853], ["Zn", 0.0267, 0.1156, 0.7725], ["O", 0.3198, 0.1566, 0.9631], ["O", 0.0886, 0.1384, 0.6941], ["O", 0.4316, 0.3534, 0.7892], ["O", 0.3319, 0.6638, 0.6356], ["O", 0.891, 0.2716, 0.6975], ["Ti", 0.4509, 0.8979, 0.6733], ["Zn", 0.3034, 0.4128, 0.7692], ["Ti", 0.1626, 0.0148, 0.9364], ["O", 0.7472, 0.3929, 0.863], ["O", 0.3958, 0.2919, 0.7209], ["O", 0.2786, 0.5021, 0.9095], ["Ti", 0.9996, 0.6739, 0.6608]]}, "definitions": "The barrier for holes is the channel's valence edge less the insulator's, and that for electrons is the insulator's conduction edge less the channel's. By our own rule, the glass's valence edge passes over one filled level for every 20 anions, which in oxides usually puts it 0.2 to 0.7 eV under the highest, and with nitrogen can put it further. Its conduction edge passes over up to as many empty levels that are spread over fewer than ten atoms.", "run_times": ["r²SCAN and HSE06 on the channel's crystal (8 atoms): 8 s on 16 vCPUs (Intel Xeon).", "melt, quench and vibrations of the glass with PET-MAD, 6 runs (125 atoms): 2,116 to 4,149 s each on 4 vCPUs (AMD EPYC).", "r²SCAN relaxation of the glass in the DFT code, 6 runs (125 atoms): 330 to 1,389 s each on 16 vCPUs (AMD EPYC, Intel Xeon).", "levels of the glass in the DFT code, once with HSE06 and twice with dielectric-dependent PBE0, 6 runs (125 atoms): 456 to 1,159 s each on 16 vCPUs (AMD EPYC, Intel Xeon).", "melt and quench of the insulator on the channel with PET-MAD, 10 runs (293 atoms): 778 to 2,453 s each on 16 vCPUs (AMD EPYC, Intel Xeon).", "r²SCAN relaxation of the stack in the DFT code, 10 runs (389 atoms): 245 to 793 s each on 16 vCPUs (AMD EPYC, Intel Xeon)."]}